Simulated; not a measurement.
{"formula": "K3Mn2S4", "space_group": "C2/c", "property": "electric field gradients and quadrupole couplings", "method": {"name": "r²SCAN+rVV10", "program": "dft", "known_error": "In our tests on 74 crystals, none a known magnet or with a U, 83 quadrupole couplings lay typically 10% from the measured ones, but small ones can be far off, and in four salts with nearly degenerate d orbitals Fe's Mössbauer splittings were mostly 1.6 to 3 times too large."}, "notes": ["The gradients are for atoms at rest. Vzz is the tensor's principal value of largest size. A coupling is the size of eQVzz/h, for the isotope's tabulated quadrupole moment Q (Stone, IAEA, INDC(NDS)-0833, 2021). A site's number counts its element's sites in the structure's order.", "The gradients are those of the magnetic state, whose order, uneven filling of the orbitals or slight distortion can give a site a gradient or an asymmetry that the structure's symmetry forbids. Where it makes a site's atoms differ, the largest is given. An NQR line leaves out the hyperfine field of that order, which would split it.", "The remaining notes are on the crystal's structure and ground state.", "r²SCAN+rVV10 can give a metal moments that are too large, or that the real one lacks, and can choose the wrong order."], "caution": "Some of these results are doubtful; see the notes after them.", "structure": {"cell": {"a": 13.733, "b": 10.281, "c": 6.468, "beta": 90.81}, "sites": [["K", "4e", 0, 0.1001, 0.25], ["K", "8f", 0.1146, 0.3659, 0.525], ["Mn", "8f", 0.2106, 0.1254, 0.9303], ["S", "8f", 0.125, 0.3174, 0.0124], ["S", "8f", 0.1681, 0.071, 0.5907]], "relaxed_in": "r²SCAN+rVV10", "starting_structure": "a calculated one from the Alexandria database"}, "values": {"sites": {"K1": {"Vzz_1e21_V_per_m2": -2.13, "asymmetry": 0.08, "isotope": "39K", "quadrupole_coupling_size_MHz": 3.11, "highest_NQR_line_MHz": 1.55}, "K2": {"Vzz_1e21_V_per_m2": -0.96, "asymmetry": 0.55, "isotope": "39K", "quadrupole_coupling_size_MHz": 1.4, "highest_NQR_line_MHz": 0.733}, "Mn": {"Vzz_1e21_V_per_m2": 3.98, "asymmetry": 0.34, "Vzz_axis": "at 25° to its shortest bond (to S)", "isotope": "55Mn", "quadrupole_coupling_size_MHz": 31.7, "highest_NQR_line_MHz": 9.31}, "S1": {"Vzz_1e21_V_per_m2": -2.6, "asymmetry": 0.81, "isotope": "33S", "quadrupole_coupling_size_MHz": 4.36, "highest_NQR_line_MHz": 2.41}, "S2": {"Vzz_1e21_V_per_m2": 9.36, "asymmetry": 0.33, "isotope": "33S", "quadrupole_coupling_size_MHz": 15.7, "highest_NQR_line_MHz": 7.99}}}, "ground_state": {"method": "r²SCAN+rVV10", "program": "dft", "energy_above_hull_meV_per_atom": 14, "magnetic_order": "antiferromagnetic"}, "notes_on_the_results": {"notes": ["By Löwdin's projections, Mn's d orbitals hold 5.40 electrons, and dxy + dx²−y² − (dxz + dyz)/2 − dz² is +0.10, with z along the axis of Vzz. These counts move charge from anions to cations, so they compare only between sites with like neighbours, and to about 0.03 electron. A positive imbalance makes Vzz more positive, but uneven p orbitals, which aren't counted, often outweigh it.", "At K1, K2, S1 and S2, a coarser mesh of k-points may change the gradient by up to a quarter, or by 0.04 × 10²¹ V/m² where it is small.", "Where the asymmetry is near 1, Vzz's sign and axis say little.", "The remaining notes are on the crystal's structure and ground state.", "The ground state's bands, in r²SCAN+rVV10, touch or overlap only slightly, and that functional can close a real gap."]}, "run_times": {"this_property": ["r²SCAN+rVV10 single point with electric field gradients, 2 runs (18 atoms, spin-polarised): 2.2 min (192 k-points) and 4.5 min (480 k-points) on 16 vCPUs (Intel Xeon).", "r²SCAN+rVV10 single point (18 atoms, 192 k-points, spin-polarised): 2.0 min on 16 vCPUs (Intel Xeon).", "Together these used 2.3 vCPU-hours."]}}